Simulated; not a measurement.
{"formula": "Rb2NaBiCl6", "space_group": "P2_1/c", "property": "electric field gradients and quadrupole couplings", "method": {"name": "r²SCAN+rVV10", "program": "dft", "known_error": "In our tests on 74 crystals, 83 quadrupole couplings of various elements lay typically 10% from the measured ones, and within 25% four times in five, though small ones can be far off."}, "notes": ["The gradients are for atoms at rest. Vzz is the tensor's principal value of largest size. A coupling is the size of eQVzz/h, for the isotope's tabulated quadrupole moment Q (Stone, IAEA, INDC(NDS)-0833, 2021, and for Bi arXiv:2503.19488). A site's number counts its element's sites in the structure's order. The gradients are calculated with harder PAW data than usual, which can change the gradients at elements other than Bi by about a tenth.", "Spin–orbit coupling is left out, which can move the gradients at and beside Bi. In our tests it moved some heavy elements' by next to nothing, and Bi's in Bi₂Se₃ by over half.", "The remaining notes are on the crystal's structure and ground state.", "Without spin–orbit coupling, the gap in r²SCAN+rVV10 of a compound of Pb, Bi or Po can be far wider than the real one, as it is in PbTe and Bi₂Te₃.", "With spin–orbit coupling a gap in r²SCAN+rVV10 is usually too narrow, so it needn't be nearer the real one than the gap without."], "caution": "Some of these results are doubtful; see the notes after them.", "structure": {"cell": {"a": 7.317, "b": 7.653, "c": 12.843, "beta": 124.32}, "sites": [["Rb", "4e", 0.2293, 0.0663, 0.7498], ["Na", "2a", 0, 0, 0], ["Bi", "2d", 0.5, 0, 0.5], ["Cl", "4e", 0.1574, 0.197, 0.4594], ["Cl", "4e", 0.2671, 0.7032, 0.4612], ["Cl", "4e", 0.3296, 0.0121, 0.2509]], "relaxed_in": "r²SCAN+rVV10", "starting_structure": "a calculated one from the Alexandria database"}, "values": {"sites": {"Rb": {"Vzz_1e21_V_per_m2": -1.35, "asymmetry": 0.88, "isotope": "87Rb", "quadrupole_coupling_size_MHz": 4.36, "highest_NQR_line_MHz": 2.45}, "Na": {"Vzz_1e21_V_per_m2": -0.119, "asymmetry": 0.91, "isotope": "23Na", "quadrupole_coupling_size_MHz": 0.299, "highest_NQR_line_MHz": 0.169}, "Bi": {"Vzz_1e21_V_per_m2": -1.57, "asymmetry": 0.68, "Vzz_axis": "at 49° to its shortest bond (to Cl)", "isotope": "209Bi", "quadrupole_coupling_size_MHz": 16.0, "highest_NQR_line_MHz": 2.56}, "Cl1": {"Vzz_1e21_V_per_m2": 8.92, "asymmetry": 0.08, "isotope": "35Cl", "quadrupole_coupling_size_MHz": 17.6, "highest_NQR_line_MHz": 8.82}, "Cl2": {"Vzz_1e21_V_per_m2": 9.21, "asymmetry": 0.11, "isotope": "35Cl", "quadrupole_coupling_size_MHz": 18.2, "highest_NQR_line_MHz": 9.11}, "Cl3": {"Vzz_1e21_V_per_m2": 9.09, "asymmetry": 0.11, "isotope": "35Cl", "quadrupole_coupling_size_MHz": 18.0, "highest_NQR_line_MHz": 8.99}}}, "ground_state": {"method": "r²SCAN+rVV10", "program": "dft", "energy_above_hull_meV_per_atom": 8, "magnetic_order": "none"}, "notes_on_the_results": {"notes": ["By Löwdin's projections, Bi's p orbital along the axis of Vzz holds 0.61 electrons, and the two across it 0.60 each on average. These counts move charge from anions to cations, so they compare only between sites with like neighbours, and to about 0.03 electron. In our tests an imbalance of under 0.2 electron followed the gradient poorly.", "Where the asymmetry is near 1, Vzz's sign and axis say little.", "The remaining notes are on the crystal's structure and ground state.", "Learned potentials relaxed some other structures of this formula and put them higher, and DFT didn't calculate them, so one may still be lower."]}, "run_times": {"this_property": ["r²SCAN+rVV10 single point with electric field gradients (20 atoms, 72 k-points, 800 eV cutoff): 61 s on 16 vCPUs (Intel Xeon).", "r²SCAN+rVV10 single point (20 atoms, 72 k-points): 10 s on 16 vCPUs (AMD EPYC).", "Together these used 19 vCPU-minutes."]}}